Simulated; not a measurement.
{"formula": "YMnPt6", "space_group": "P4/mmm", "property": "electric field gradients and quadrupole couplings", "method": {"name": "r²SCAN", "program": "dft", "known_error": "These runs use the DFT code's usual PAW data, as the ground state did."}, "notes": ["The gradients are for atoms at rest. Vzz is the tensor's principal value of largest size. A coupling is the size of eQVzz/h, for the isotope's tabulated quadrupole moment Q (Stone, IAEA, INDC(NDS)-0833, 2021). A site's number counts its element's sites in the structure's order.", "Spin–orbit coupling is left out, which can move the gradients at and beside Pt. In our tests it moved some heavy elements' by next to nothing, and Bi's in Bi₂Se₃ by over half.", "The gradients are those of the magnetic state, whose order, uneven filling of the orbitals or slight distortion can give a site a gradient or an asymmetry that the structure's symmetry forbids. Where it makes a site's atoms differ, the largest is given. An NQR line leaves out the hyperfine field of that order, which would split it.", "The remaining notes are on the crystal's structure and ground state.", "r²SCAN can give a metal moments that are too large, or that the real one lacks, and can choose the wrong order."], "caution": "Some of these results are doubtful; see the notes after them.", "values": {"sites": {"Y": {"Vzz_1e21_V_per_m2": -0.52, "asymmetry": 0.0}, "Mn": {"Vzz_1e21_V_per_m2": -0.29, "asymmetry": 0.0, "isotope": "55Mn", "quadrupole_coupling_size_MHz": 2.35, "highest_NQR_line_MHz": 0.705}, "Pt1": {"Vzz_1e21_V_per_m2": -18.1, "asymmetry": 0.0, "Vzz_axis": "along c"}, "Pt2": {"Vzz_1e21_V_per_m2": -0.83, "asymmetry": 0.0, "Vzz_axis": "along c"}, "Pt3": {"Vzz_1e21_V_per_m2": -5.39, "asymmetry": 0.22, "Vzz_axis": "at right angles to c"}}}, "structure": {"cell": {"a": 4.011, "c": 8.011}, "sites": [["Y", "1a", 0, 0, 0], ["Mn", "1b", 0, 0, 0.5], ["Pt", "1c", 0.5, 0.5, 0], ["Pt", "1d", 0.5, 0.5, 0.5], ["Pt", "4i", 0, 0.5, 0.2639]], "relaxed_in": "r²SCAN", "starting_structure": "a calculated one from the Alexandria database"}, "ground_state": {"method": "r²SCAN", "program": "dft", "energy_above_hull_meV_per_atom": 24, "magnetic_order": "ferromagnetic", "kind_of_order_is_decided_in_this_method": false}, "notes_on_the_results": {"notes": ["At Pt2, a coarser mesh of k-points changes the gradient by 13%.", "By Löwdin's projections in the DFT code, Pt1's d orbitals hold 9.02 electrons, and dxy + dx²−y² − (dxz + dyz)/2 − dz² is +0.06, with z along the axis of Vzz; Pt2's d orbitals hold 8.99 electrons, and dxy + dx²−y² − (dxz + dyz)/2 − dz² is +0.10, with z along the axis of Vzz; Pt3's d orbitals hold 9.01 electrons, and dxy + dx²−y² − (dxz + dyz)/2 − dz² is +0.09, with z along the axis of Vzz. These counts move charge from anions to cations, so they compare only between sites with like neighbours, and to about 0.03 electron. A positive imbalance makes Vzz more positive, but uneven p orbitals, which aren't counted, often outweigh it.", "The gradient at Pt1, Pt2 and Pt3 is what is left of large parts that cancel.", "At Y and Mn, a coarser mesh of k-points may change the gradient by up to a quarter, or by 0.04 × 10²¹ V/m² where it is small.", "We haven't compared a gradient at Pt1, Pt2 and Pt3 with measurement, so the known error doesn't cover it.", "The remaining notes are on the crystal's structure and ground state.", "The magnetic order is undecided, since the lowest states are too close to rank with confidence."]}, "run_times": {"this_property": ["r²SCAN single point with electric field gradients (8 atoms, 3,072 k-points, spin-polarised): 78 s on 16 vCPUs (Intel Xeon).", "r²SCAN single point with electric field gradients on a coarser k-mesh as a check (8 atoms, 1,440 k-points, spin-polarised): 2.8 min on 4 vCPUs (Intel Xeon).", "r²SCAN single point (8 atoms, 800 k-points, spin-polarised): 82 s on 4 vCPUs (AMD EPYC).", "Together these used 38 vCPU-minutes."]}}